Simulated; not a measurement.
{"formula": "Rb2ReH9", "space_group": "P-62m", "property": "electric field gradients and quadrupole couplings", "method": {"name": "r²SCAN", "program": "dft", "known_error": "In our tests on 74 crystals, 83 quadrupole couplings of various elements lay typically 10% from the measured ones, and within 25% four times in five, though small ones can be far off."}, "notes": ["The gradients are for atoms at rest. Vzz is the tensor's principal value of largest size. A coupling is the size of eQVzz/h, for the isotope's tabulated quadrupole moment Q (Stone, IAEA, INDC(NDS)-0833, 2021). A site's number counts its element's sites in the structure's order. The gradients are calculated with harder PAW data than usual, which can change the gradients at elements other than Re by about a tenth.", "Spin–orbit coupling is left out, which can move the gradients at and beside Re. In our tests it moved some heavy elements' by next to nothing, and Bi's in Bi₂Se₃ by over half.", "Our tests had no ²H.", "The remaining notes are on the crystal's structure and ground state.", "The gap in r²SCAN is typically 20 to 30% too narrow, by our tests.", "With spin–orbit coupling a gap in r²SCAN is usually too narrow, so it needn't be nearer the real one than the gap without."], "caution": "Some of these results are doubtful; see the notes after them.", "structure": {"cell": {"a": 9.926, "c": 5.744}, "sites": [["Rb", "3f", 0.4094, 0, 0], ["Rb", "3g", 0.7378, 0, 0.5], ["Re", "1a", 0, 0, 0], ["Re", "2d", "1/3", "2/3", 0.5], ["H", "3f", 0.8313, 0, 0], ["H", "6i", 0.1216, 0, 0.2071], ["H", "6k", 0.1498, 0.519, 0.5], ["H", "12l", 0.2291, 0.6924, 0.2873]], "relaxed_in": "r²SCAN", "starting_structure": "a guess, made by putting other elements into another crystal's structure, and relaxing or resizing it with learned potentials"}, "values": {"sites": {"Rb1": {"Vzz_1e21_V_per_m2": 2.73, "asymmetry": 0.5, "isotope": "87Rb", "quadrupole_coupling_size_MHz": 8.8, "highest_NQR_line_MHz": 4.58}, "Rb2": {"Vzz_1e21_V_per_m2": -2.66, "asymmetry": 0.83, "isotope": "87Rb", "quadrupole_coupling_size_MHz": 8.59, "highest_NQR_line_MHz": 4.76}, "Re1": {"Vzz_1e21_V_per_m2": -1.4, "asymmetry": 0.0, "Vzz_axis": "along c", "isotope": "187Re", "quadrupole_coupling_size_MHz": 65.9, "highest_NQR_line_MHz": 19.8}, "Re2": {"Vzz_1e21_V_per_m2": 3.28, "asymmetry": 0.0, "Vzz_axis": "along c", "isotope": "187Re", "quadrupole_coupling_size_MHz": 154, "highest_NQR_line_MHz": 46.1}, "H1": {"Vzz_1e21_V_per_m2": 1.28, "asymmetry": 0.1, "isotope": "2H", "quadrupole_coupling_size_MHz": 0.088, "highest_NQR_line_MHz": 0.068}, "H2": {"Vzz_1e21_V_per_m2": 1.22, "asymmetry": 0.04, "isotope": "2H", "quadrupole_coupling_size_MHz": 0.084, "highest_NQR_line_MHz": 0.064}, "H3": {"Vzz_1e21_V_per_m2": 1.27, "asymmetry": 0.04, "isotope": "2H", "quadrupole_coupling_size_MHz": 0.088, "highest_NQR_line_MHz": 0.067}, "H4": {"Vzz_1e21_V_per_m2": 1.19, "asymmetry": 0.01, "isotope": "2H", "quadrupole_coupling_size_MHz": 0.082, "highest_NQR_line_MHz": 0.062}}}, "ground_state": {"method": "r²SCAN", "program": "dft", "energy_above_hull_meV_per_atom": 0, "magnetic_order": "none"}, "notes_on_the_results": {"notes": ["By Löwdin's projections, Re1's d orbitals hold 6.08 electrons, and dxy + dx²−y² − (dxz + dyz)/2 − dz² is 0.00, with z along the axis of Vzz; Re2's d orbitals hold 6.09 electrons, and dxy + dx²−y² − (dxz + dyz)/2 − dz² is +0.02, with z along the axis of Vzz. These counts move charge from anions to cations, so they compare only between sites with like neighbours, and to about 0.03 electron. A positive imbalance makes Vzz more positive, but uneven p orbitals, which aren't counted, often outweigh it.", "Where the asymmetry is near 1, Vzz's sign and axis say little."]}, "run_times": {"this_property": ["r²SCAN single point with electric field gradients (36 atoms, 112 k-points, 800 eV cutoff): 20 s on 16 vCPUs (AMD EPYC).", "r²SCAN single point (36 atoms, 112 k-points): 17 s on 16 vCPUs (Intel Xeon).", "Together these used 9.9 vCPU-minutes."]}}